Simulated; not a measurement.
{"series": "ZrO2 with 1 Al on cation sites and 1 X on anion sites, in a cell of 32 formula units, stress-free", "what_changes": "the element X", "about": "These values are gathered from the members' own records, and the series may have further members that aren't given here. A pair of members is compared in the methods that have both. The methods disagree on it if two put it in opposite orders, each by more than any stated margin, and it's otherwise too close to tell if one is within that margin. Signs are counted likewise. A percentage is null where the mean size is within the margin. Agreement between methods doesn't show that they're right.", "quantities": [{"quantity": "the monoclinic (P2₁/c) phase's energy over the polar phase's, in meV per formula unit", "methods_and_checks": ["DFT, from structures that the learned potential PET-MAD proposed. Each semilocal functional has its own relaxations, and any other method is a single point on those of r²SCAN+rVV10. The nearest checks against measurements follow, for r²SCAN+rVV10. The tetragonal phase's energy over the monoclinic's at 0 K, against the heats of that change in hot HfO2 and ZrO2: 28% too high on 2 values (mark 30%); the change is 98% off. This missed our marks. Whether the dopants with which one lab found a high remanent polarisation (Y, La, Sr, Ba, Nd, Sm and Er) favour polar over monoclinic HfO2, at 6.25%, more than those with a low one (Al, Ga, In, Mg, Co and Ni): 42 of 42 pairs go the right way. This met our marks. The order within either group wasn't tested. Which way HfO2's phases move with more Y, Sr, Ba, Mg or Ce, against experiment: 5 of 6 go the right way. This met our marks. The wrong one is Mg's."], "members": [{"member": "F", "r²SCAN+rVV10": -31.8, "r²SCAN": -47.8, "PBEsol": -50.5, "LDA": -38.0, "HSE06": -61.3}, {"member": "Cl", "r²SCAN+rVV10": -31.2, "r²SCAN": -47.0, "PBEsol": -49.7, "LDA": -37.4, "HSE06": -59.4}, {"member": "H", "r²SCAN+rVV10": -28.1, "r²SCAN": -45.9, "PBEsol": -46.8, "LDA": -33.3, "HSE06": -60.3}], "agreement": {"margin": 2.0, "all methods": {"on_each_member's_sign": {"agree": 3, "disagree": 0}, "on_each_pair's_order": {"agree": 0, "disagree": 0, "too_close_to_tell": 3}}, "r²SCAN against r²SCAN+rVV10": {"on_each_member's_sign": {"agree": 3, "disagree": 0}, "on_each_pair's_order": {"agree": 0, "disagree": 0, "too_close_to_tell": 3}, "mean_difference": -16.5, "mean_absolute_difference_as_percent_of_the_mean_size": 54.4, "mean_absolute_difference_in_changes_between_members_as_percent_of_their_mean_size": 54.1}, "PBEsol against r²SCAN+rVV10": {"on_each_member's_sign": {"agree": 3, "disagree": 0}, "on_each_pair's_order": {"agree": 2, "disagree": 0, "too_close_to_tell": 1}, "mean_difference": -18.6, "mean_absolute_difference_as_percent_of_the_mean_size": 61.4, "mean_absolute_difference_in_changes_between_members_as_percent_of_their_mean_size": 5.4}, "LDA against r²SCAN+rVV10": {"on_each_member's_sign": {"agree": 3, "disagree": 0}, "on_each_pair's_order": {"agree": 2, "disagree": 0, "too_close_to_tell": 1}, "mean_difference": -5.87, "mean_absolute_difference_as_percent_of_the_mean_size": 19.3, "mean_absolute_difference_in_changes_between_members_as_percent_of_their_mean_size": 27.0}, "HSE06 against r²SCAN+rVV10": {"on_each_member's_sign": {"agree": 3, "disagree": 0}, "on_each_pair's_order": {"agree": 0, "disagree": 0, "too_close_to_tell": 3}, "mean_difference": -30.0, "mean_absolute_difference_as_percent_of_the_mean_size": 98.7, "mean_absolute_difference_in_changes_between_members_as_percent_of_their_mean_size": 108.1}}}, {"quantity": "the tetragonal (P4₂/nmc) phase's energy over the polar phase's, in meV per formula unit", "methods_and_checks": ["DFT, from structures that the learned potential PET-MAD proposed. Each semilocal functional has its own relaxations, and any other method is a single point on those of r²SCAN+rVV10. The nearest checks against measurements follow, for r²SCAN+rVV10. The tetragonal phase's energy over the monoclinic's at 0 K, against the heats of that change in hot HfO2 and ZrO2: 28% too high on 2 values (mark 30%); the change is 98% off. This missed our marks. Whether the dopants with which one lab found a high remanent polarisation (Y, La, Sr, Ba, Nd, Sm and Er) favour polar over monoclinic HfO2, at 6.25%, more than those with a low one (Al, Ga, In, Mg, Co and Ni): 42 of 42 pairs go the right way. This met our marks. The order within either group wasn't tested. Which way HfO2's phases move with more Y, Sr, Ba, Mg or Ce, against experiment: 5 of 6 go the right way. This met our marks. The wrong one is Mg's."], "members": [{"member": "F", "r²SCAN+rVV10": 16.1, "r²SCAN": 20.0, "PBEsol": 17.0, "LDA": 0.5, "HSE06": 21.8}, {"member": "Cl", "r²SCAN+rVV10": 19.0, "r²SCAN": 22.2, "PBEsol": 19.6, "LDA": 4.3, "HSE06": 24.4}, {"member": "H", "r²SCAN+rVV10": 14.7, "r²SCAN": 18.2, "PBEsol": 15.2, "LDA": -1.9, "HSE06": 19.3}], "agreement": {"margin": 2.0, "all methods": {"on_each_member's_sign": {"agree": 1, "disagree": 0, "too_close_to_tell": 2}, "on_each_pair's_order": {"agree": 2, "disagree": 0, "too_close_to_tell": 1}}, "r²SCAN against r²SCAN+rVV10": {"on_each_member's_sign": {"agree": 3, "disagree": 0}, "on_each_pair's_order": {"agree": 2, "disagree": 0, "too_close_to_tell": 1}, "mean_difference": 3.53, "mean_absolute_difference_as_percent_of_the_mean_size": 21.3, "mean_absolute_difference_in_changes_between_members_as_percent_of_their_mean_size": 16.3}, "PBEsol against r²SCAN+rVV10": {"on_each_member's_sign": {"agree": 3, "disagree": 0}, "on_each_pair's_order": {"agree": 2, "disagree": 0, "too_close_to_tell": 1}, "mean_difference": 0.667, "mean_absolute_difference_as_percent_of_the_mean_size": 4.0, "mean_absolute_difference_in_changes_between_members_as_percent_of_their_mean_size": 9.3}, "LDA against r²SCAN+rVV10": {"on_each_member's_sign": {"agree": 1, "disagree": 0, "too_close_to_tell": 2}, "on_each_pair's_order": {"agree": 2, "disagree": 0, "too_close_to_tell": 1}, "mean_difference": -15.6, "mean_absolute_difference_as_percent_of_the_mean_size": 94.2, "mean_absolute_difference_in_changes_between_members_as_percent_of_their_mean_size": 44.2}, "HSE06 against r²SCAN+rVV10": {"on_each_member's_sign": {"agree": 3, "disagree": 0}, "on_each_pair's_order": {"agree": 2, "disagree": 0, "too_close_to_tell": 1}, "mean_difference": 5.23, "mean_absolute_difference_as_percent_of_the_mean_size": 31.5, "mean_absolute_difference_in_changes_between_members_as_percent_of_their_mean_size": 25.6}}}, {"quantity": "the polar phase's gap, in eV", "methods_and_checks": ["DFT, from structures that the learned potential PET-MAD proposed. Each semilocal functional has its own relaxations, and any other method is a single point on those of r²SCAN+rVV10. The gap counts a defect's level. The nearest checks against measurements follow. The HSE06 gap, against a film of Hf0.5Zr0.5O2: 6% too high on 1 value (mark 10%). This met our marks."], "members": [{"member": "F", "r²SCAN+rVV10": 4.44, "r²SCAN": 4.45, "PBEsol": 3.9, "LDA": 3.93, "HSE06": 5.56}, {"member": "Cl", "r²SCAN+rVV10": 4.37, "r²SCAN": 4.38, "PBEsol": 3.84, "LDA": 3.84, "HSE06": 5.47}, {"member": "H", "r²SCAN+rVV10": 4.21, "r²SCAN": 4.21, "PBEsol": 3.7, "LDA": 3.72, "HSE06": 5.31}], "agreement": {"margin": 0.03, "all methods": {"on_each_member's_sign": {"agree": 3, "disagree": 0}, "on_each_pair's_order": {"agree": 3, "disagree": 0}}, "r²SCAN against r²SCAN+rVV10": {"on_each_member's_sign": {"agree": 3, "disagree": 0}, "on_each_pair's_order": {"agree": 3, "disagree": 0}, "mean_difference": 0.00667, "mean_absolute_difference_as_percent_of_the_mean_size": 0.2, "mean_absolute_difference_in_changes_between_members_as_percent_of_their_mean_size": 4.3}, "PBEsol against r²SCAN+rVV10": {"on_each_member's_sign": {"agree": 3, "disagree": 0}, "on_each_pair's_order": {"agree": 3, "disagree": 0}, "mean_difference": -0.527, "mean_absolute_difference_as_percent_of_the_mean_size": 12.1, "mean_absolute_difference_in_changes_between_members_as_percent_of_their_mean_size": 13.0}, "LDA against r²SCAN+rVV10": {"on_each_member's_sign": {"agree": 3, "disagree": 0}, "on_each_pair's_order": {"agree": 3, "disagree": 0}, "mean_difference": -0.51, "mean_absolute_difference_as_percent_of_the_mean_size": 11.8, "mean_absolute_difference_in_changes_between_members_as_percent_of_their_mean_size": 17.4}, "HSE06 against r²SCAN+rVV10": {"on_each_member's_sign": {"agree": 3, "disagree": 0}, "on_each_pair's_order": {"agree": 3, "disagree": 0}, "mean_difference": 1.11, "mean_absolute_difference_as_percent_of_the_mean_size": 25.5, "mean_absolute_difference_in_changes_between_members_as_percent_of_their_mean_size": 8.7}}}, {"quantity": "the barrier to uniform reversal by the tetragonal structure, in meV per formula unit", "methods_and_checks": ["DFT, from structures that the learned potential PET-MAD proposed. Each semilocal functional has its own relaxations, and any other method is a single point on those of r²SCAN+rVV10. A barrier is its top over the starting state, so it leaves out the larger climb from any lower structure on the way. Barriers have no measured values. The nearest checks against measurements follow, for r²SCAN+rVV10. The steepest slope of a uniform reversal's energy against its polarisation, on the route where it's least, against the coercive fields along c of (111) HfO2 films with Ce, Y or Zr: 7.7 times as large on 5 values (mark 50%). This missed our marks. Films switch by nuclei and moving walls."], "members": [{"member": "F", "r²SCAN+rVV10": 37.8, "r²SCAN": 36.4, "PBEsol": 37.5, "LDA": 35.9, "HSE06": 36.1}, {"member": "Cl", "r²SCAN+rVV10": 34.9, "r²SCAN": 33.0, "PBEsol": 34.9, "LDA": 33.2, "HSE06": 33.6}, {"member": "H", "r²SCAN+rVV10": 37.3, "r²SCAN": 34.9, "PBEsol": 37.6, "LDA": 37.0, "HSE06": 34.3}], "agreement": {"margin": 2.0, "all methods": {"on_each_member's_sign": {"agree": 3, "disagree": 0}, "on_each_pair's_order": {"agree": 1, "disagree": 0, "too_close_to_tell": 2}}, "r²SCAN against r²SCAN+rVV10": {"on_each_member's_sign": {"agree": 3, "disagree": 0}, "on_each_pair's_order": {"agree": 1, "disagree": 0, "too_close_to_tell": 2}, "mean_difference": -1.9, "mean_absolute_difference_as_percent_of_the_mean_size": 5.2, "mean_absolute_difference_in_changes_between_members_as_percent_of_their_mean_size": null}, "PBEsol against r²SCAN+rVV10": {"on_each_member's_sign": {"agree": 3, "disagree": 0}, "on_each_pair's_order": {"agree": 2, "disagree": 0, "too_close_to_tell": 1}, "mean_difference": 0.0, "mean_absolute_difference_as_percent_of_the_mean_size": 0.5, "mean_absolute_difference_in_changes_between_members_as_percent_of_their_mean_size": null}, "LDA against r²SCAN+rVV10": {"on_each_member's_sign": {"agree": 3, "disagree": 0}, "on_each_pair's_order": {"agree": 2, "disagree": 0, "too_close_to_tell": 1}, "mean_difference": -1.3, "mean_absolute_difference_as_percent_of_the_mean_size": 3.5, "mean_absolute_difference_in_changes_between_members_as_percent_of_their_mean_size": null}, "HSE06 against r²SCAN+rVV10": {"on_each_member's_sign": {"agree": 3, "disagree": 0}, "on_each_pair's_order": {"agree": 1, "disagree": 0, "too_close_to_tell": 2}, "mean_difference": -2.0, "mean_absolute_difference_as_percent_of_the_mean_size": 5.5, "mean_absolute_difference_in_changes_between_members_as_percent_of_their_mean_size": null}}}, {"quantity": "the barrier to uniform reversal across the cation planes, in meV per formula unit", "methods_and_checks": ["DFT, from structures that the learned potential PET-MAD proposed. Each semilocal functional has its own relaxations, and any other method is a single point on those of r²SCAN+rVV10. A barrier is its top over the starting state, so it leaves out the larger climb from any lower structure on the way. Barriers have no measured values. The nearest checks against measurements follow, for r²SCAN+rVV10. The steepest slope of a uniform reversal's energy against its polarisation, on the route where it's least, against the coercive fields along c of (111) HfO2 films with Ce, Y or Zr: 7.7 times as large on 5 values (mark 50%). This missed our marks. Films switch by nuclei and moving walls."], "members": [{"member": "F", "r²SCAN+rVV10": 124.8, "r²SCAN": 138.8, "PBEsol": 128.9, "LDA": 123.7, "HSE06": 159.1}, {"member": "Cl", "r²SCAN+rVV10": 125.2, "r²SCAN": 140.1, "PBEsol": 129.2, "LDA": 123.2, "HSE06": 160.5}, {"member": "H", "r²SCAN+rVV10": 129.4, "r²SCAN": 143.2, "PBEsol": 131.6, "LDA": 125.3, "HSE06": 162.8}], "agreement": {"margin": 2.0, "all methods": {"on_each_member's_sign": {"agree": 3, "disagree": 0}, "on_each_pair's_order": {"agree": 1, "disagree": 0, "too_close_to_tell": 2}}, "r²SCAN against r²SCAN+rVV10": {"on_each_member's_sign": {"agree": 3, "disagree": 0}, "on_each_pair's_order": {"agree": 2, "disagree": 0, "too_close_to_tell": 1}, "mean_difference": 14.2, "mean_absolute_difference_as_percent_of_the_mean_size": 11.3, "mean_absolute_difference_in_changes_between_members_as_percent_of_their_mean_size": 23.9}, "PBEsol against r²SCAN+rVV10": {"on_each_member's_sign": {"agree": 3, "disagree": 0}, "on_each_pair's_order": {"agree": 2, "disagree": 0, "too_close_to_tell": 1}, "mean_difference": 3.43, "mean_absolute_difference_as_percent_of_the_mean_size": 2.7, "mean_absolute_difference_in_changes_between_members_as_percent_of_their_mean_size": 41.3}, "LDA against r²SCAN+rVV10": {"on_each_member's_sign": {"agree": 3, "disagree": 0}, "on_each_pair's_order": {"agree": 1, "disagree": 0, "too_close_to_tell": 2}, "mean_difference": -2.4, "mean_absolute_difference_as_percent_of_the_mean_size": 1.9, "mean_absolute_difference_in_changes_between_members_as_percent_of_their_mean_size": 65.2}, "HSE06 against r²SCAN+rVV10": {"on_each_member's_sign": {"agree": 3, "disagree": 0}, "on_each_pair's_order": {"agree": 2, "disagree": 0, "too_close_to_tell": 1}, "mean_difference": 34.3, "mean_absolute_difference_as_percent_of_the_mean_size": 27.1, "mean_absolute_difference_in_changes_between_members_as_percent_of_their_mean_size": 41.3}}}, {"quantity": "the barrier on the lowest free path found, in meV per formula unit", "methods_and_checks": ["DFT, from structures that the learned potential PET-MAD proposed. Each semilocal functional has its own relaxations, and any other method is a single point on those of r²SCAN+rVV10. A barrier is its top over the starting state, so it leaves out the larger climb from any lower structure on the way. On a free path the rows of atoms needn't reverse in step, so its barrier depends on the cell's size. The main method is r²SCAN+rVV10. The other methods have only the saddle that is highest in the main one. Barriers have no measured values. The nearest checks against measurements follow, for r²SCAN+rVV10. The steepest slope of a uniform reversal's energy against its polarisation, on the route where it's least, against the coercive fields along c of (111) HfO2 films with Ce, Y or Zr: 7.7 times as large on 5 values (mark 50%). This missed our marks. Films switch by nuclei and moving walls."], "members": [{"member": "F", "r²SCAN+rVV10": 31.5, "r²SCAN": 30.8, "PBEsol": 31.8, "LDA": 28.2, "HSE06": 31.1}, {"member": "Cl", "r²SCAN+rVV10": 34.0, "r²SCAN": 32.1, "PBEsol": 33.8, "LDA": 32.5, "HSE06": 32.1}, {"member": "H", "r²SCAN+rVV10": 33.5, "r²SCAN": 31.4, "PBEsol": 33.4, "LDA": 31.4, "HSE06": 30.8}], "agreement": {"margin": 2.0, "all methods": {"on_each_member's_sign": {"agree": 3, "disagree": 0}, "on_each_pair's_order": {"agree": 0, "disagree": 0, "too_close_to_tell": 3}}, "r²SCAN against r²SCAN+rVV10": {"on_each_member's_sign": {"agree": 3, "disagree": 0}, "on_each_pair's_order": {"agree": 0, "disagree": 0, "too_close_to_tell": 3}, "mean_difference": -1.57, "mean_absolute_difference_as_percent_of_the_mean_size": 4.7, "mean_absolute_difference_in_changes_between_members_as_percent_of_their_mean_size": null}, "PBEsol against r²SCAN+rVV10": {"on_each_member's_sign": {"agree": 3, "disagree": 0}, "on_each_pair's_order": {"agree": 0, "disagree": 0, "too_close_to_tell": 3}, "mean_difference": 0.0, "mean_absolute_difference_as_percent_of_the_mean_size": 0.6, "mean_absolute_difference_in_changes_between_members_as_percent_of_their_mean_size": null}, "LDA against r²SCAN+rVV10": {"on_each_member's_sign": {"agree": 3, "disagree": 0}, "on_each_pair's_order": {"agree": 1, "disagree": 0, "too_close_to_tell": 2}, "mean_difference": -2.3, "mean_absolute_difference_as_percent_of_the_mean_size": 7.0, "mean_absolute_difference_in_changes_between_members_as_percent_of_their_mean_size": null}, "HSE06 against r²SCAN+rVV10": {"on_each_member's_sign": {"agree": 3, "disagree": 0}, "on_each_pair's_order": {"agree": 0, "disagree": 0, "too_close_to_tell": 3}, "mean_difference": -1.67, "mean_absolute_difference_as_percent_of_the_mean_size": 5.1, "mean_absolute_difference_in_changes_between_members_as_percent_of_their_mean_size": null}}}, {"quantity": "the polarisation that reverses by the tetragonal structure, in μC/cm²", "methods_and_checks": ["DFT, from structures that the learned potential PET-MAD proposed. Each semilocal functional has its own relaxations, and any other method is a single point on those of r²SCAN+rVV10. The nearest checks against measurements follow, for r²SCAN+rVV10. The polarisation by the tetragonal route, against spontaneous ones inferred from Y-doped HfO2 films: 12% off on 3 values (mark 20%). This met our marks. That polarisation, against √3 times the remanent one of (111) HfO2 films with Ce, Y or Zr: 2.1 times as large on 5 values (mark 20%); the changes are 46% off; 2 of 2 go the right way. This missed our marks. A remanent value counts only the part of a film that is polar and switches."], "members": [{"member": "F", "r²SCAN+rVV10": 49.2, "r²SCAN": 46.9, "PBEsol": 50.3, "LDA": 52.7}, {"member": "Cl", "r²SCAN+rVV10": 45.1, "r²SCAN": 42.7, "PBEsol": 46.2, "LDA": 48.4}, {"member": "H", "r²SCAN+rVV10": 51.0, "r²SCAN": 48.8, "PBEsol": 52.0, "LDA": 54.3}], "agreement": {"margin": 0.3, "all methods": {"on_each_member's_sign": {"agree": 3, "disagree": 0}, "on_each_pair's_order": {"agree": 3, "disagree": 0}}, "r²SCAN against r²SCAN+rVV10": {"on_each_member's_sign": {"agree": 3, "disagree": 0}, "on_each_pair's_order": {"agree": 3, "disagree": 0}, "mean_difference": -2.3, "mean_absolute_difference_as_percent_of_the_mean_size": 4.7, "mean_absolute_difference_in_changes_between_members_as_percent_of_their_mean_size": 3.4}, "PBEsol against r²SCAN+rVV10": {"on_each_member's_sign": {"agree": 3, "disagree": 0}, "on_each_pair's_order": {"agree": 3, "disagree": 0}, "mean_difference": 1.07, "mean_absolute_difference_as_percent_of_the_mean_size": 2.2, "mean_absolute_difference_in_changes_between_members_as_percent_of_their_mean_size": 1.7}, "LDA against r²SCAN+rVV10": {"on_each_member's_sign": {"agree": 3, "disagree": 0}, "on_each_pair's_order": {"agree": 3, "disagree": 0}, "mean_difference": 3.37, "mean_absolute_difference_as_percent_of_the_mean_size": 7.0, "mean_absolute_difference_in_changes_between_members_as_percent_of_their_mean_size": 3.4}}}, {"quantity": "the polarisation that reverses across the cation planes, in μC/cm²", "methods_and_checks": ["DFT, from structures that the learned potential PET-MAD proposed. Each semilocal functional has its own relaxations, and any other method is a single point on those of r²SCAN+rVV10. The nearest checks against measurements follow, for r²SCAN+rVV10. The polarisation by the tetragonal route, against spontaneous ones inferred from Y-doped HfO2 films: 12% off on 3 values (mark 20%). This met our marks. That polarisation, against √3 times the remanent one of (111) HfO2 films with Ce, Y or Zr: 2.1 times as large on 5 values (mark 20%); the changes are 46% off; 2 of 2 go the right way. This missed our marks. A remanent value counts only the part of a film that is polar and switches."], "members": [{"member": "F", "r²SCAN+rVV10": 68.9, "r²SCAN": 70.4, "PBEsol": 68.5, "LDA": 68.1}, {"member": "Cl", "r²SCAN+rVV10": 69.6, "r²SCAN": 71.4, "PBEsol": 69.2, "LDA": 68.6}, {"member": "H", "r²SCAN+rVV10": 69.6, "r²SCAN": 71.3, "PBEsol": 69.1, "LDA": 68.6}], "agreement": {"margin": 0.3, "all methods": {"on_each_member's_sign": {"agree": 3, "disagree": 0}, "on_each_pair's_order": {"agree": 2, "disagree": 0, "too_close_to_tell": 1}}, "r²SCAN against r²SCAN+rVV10": {"on_each_member's_sign": {"agree": 3, "disagree": 0}, "on_each_pair's_order": {"agree": 2, "disagree": 0, "too_close_to_tell": 1}, "mean_difference": 1.67, "mean_absolute_difference_as_percent_of_the_mean_size": 2.4, "mean_absolute_difference_in_changes_between_members_as_percent_of_their_mean_size": 42.9}, "PBEsol against r²SCAN+rVV10": {"on_each_member's_sign": {"agree": 3, "disagree": 0}, "on_each_pair's_order": {"agree": 2, "disagree": 0, "too_close_to_tell": 1}, "mean_difference": -0.433, "mean_absolute_difference_as_percent_of_the_mean_size": 0.6, "mean_absolute_difference_in_changes_between_members_as_percent_of_their_mean_size": 14.3}, "LDA against r²SCAN+rVV10": {"on_each_member's_sign": {"agree": 3, "disagree": 0}, "on_each_pair's_order": {"agree": 2, "disagree": 0, "too_close_to_tell": 1}, "mean_difference": -0.933, "mean_absolute_difference_as_percent_of_the_mean_size": 1.3, "mean_absolute_difference_in_changes_between_members_as_percent_of_their_mean_size": 28.6}}}]}